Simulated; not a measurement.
{"material": "β-AlGaO₃/β-In₀.₂₅Ga₁.₇₅O₃ on β-Ga₂O₃(−201)", "family": "junctions of β-Ga₂O₃'s alloys", "design": {"substrate": "beta-Ga2O3", "face": "-201", "first": "beta-AlGaO3", "second": "beta-In0.25Ga1.75O3"}, "junction": "β-AlGaO₃/β-In₀.₂₅Ga₁.₇₅O₃ on β-Ga₂O₃(−201)", "structure": "β-gallia", "substrate": "β-Ga₂O₃", "face": "(−201)", "method": {"program": "dft", "version": "0.2.0 for most permittivities and relaxations of superlattices", "settings": "PAW at 520 eV. Each layer is relaxed in r²SCAN as a strained bulk crystal. Its band edges are those of a dielectric-dependent hybrid, which is PBE0 with its share of exact exchange set once to the inverse of the layer's electronic permittivity in r²SCAN. r²SCAN adds the shifts from a finer k-mesh and from spin–orbit coupling. The potentials at the atoms of an r²SCAN superlattice line up the two layers, whose middles are held while the interfaces relax, and the barriers are the mean of its two interfaces'."}, "check_against_measurements": {"summary": "The barrier for electrons was compared with 10 measured junctions of β-(Al,Ga)₂O₃ on β-Ga₂O₃ (Bhuiyan et al., 2020, 2021 and 2023; Wakabayashi et al., 2018), each a valence offset from photoemission plus measured gaps, with up to 52% Al, which was rounded to eighths. Its mean error was 0.07 eV in a value and 0.12 eV in a change between two junctions, but nine of the ten come from one laboratory and are uncertain by 0.15 to 0.2 eV, and four are on (100), which isn't offered here since its calculated value depends by up to 0.2 eV on where the alloy's cell is cut. The barrier for holes, on which the type of alignment rests, failed its check, and the face's effect, alloys with In or more Al, other substrates and the gaps are unchecked.", "properties": {"barrier for electrons": {"bar": "met", "least_change_taken_as_resolved": "0.2 eV"}}, "failed": {"barrier for holes": "an error in a change of 0.133 eV, against a bar of 0.06 and 0.125 for predicting no change"}}, "warnings": "An alloy is one small ordered cell, the interfaces are undoped, and the atoms don't vibrate. Whether a layer could be grown, or would relax its strain, separate or take another structure, is untested.", "definitions": "The barrier for electrons is the second layer's conduction edge less the first's, and that for holes is the first's valence edge less the second's. Of the four methods, the last is the result, and the only one that the check against measurements speaks of. The substrate only sets the lattice in the plane. Strain is positive under tension, against a lattice that in an alloy is interpolated linearly between calculated ones.", "barriers_from_the_first_layer_into_the_second_eV": {"r²SCAN": {"electrons": -0.794, "holes": -0.058}, "HSE06": {"electrons": -0.754, "holes": -0.075}, "dielectric-dependent hybrid": {"electrons": -0.885, "holes": -0.297}, "that hybrid with spin–orbit coupling": {"electrons": -0.885, "holes": -0.298}}, "calculated_alignment": "straddling (type I)", "layers": [{"material": "β-AlGaO₃", "is_an_ordered_model_of_an_alloy": true, "strains_along_the_cell_vectors_in_the_plane_percent": [1.9, 2.19], "principal_strains_in_the_plane_percent": [1.9, 2.19], "strain_along_the_growth_percent": -1.43, "mean_bonds_A": {"Al–O": 1.955, "Ga–O in tetrahedra": 1.854}, "electronic_permittivity_r2scan": 3.38, "share_of_exact_exchange": 0.296, "orbitals_of_the_edges_r2scan": {"valence": {"O 2p": 0.984, "Ga 3d": 0.009}, "conduction": {"O 2s": 0.307, "O 2p": 0.055, "Al 3s": 0.213, "Ga 4s": 0.422}}, "gap_eV": {"r²SCAN": 3.721, "HSE06": 4.841, "dielectric-dependent hybrid": 6.053, "that hybrid with spin–orbit coupling": 6.054}, "structure_before_relaxing_A": {"symbols": ["O", "O", "O", "O", "O", "O", "O", "O", "O", "O", "O", "O", "Al", "Al", "Al", "Al", "Ga", "Ga", "Ga", "Ga"], "cell": [[14.736743, 0.0, 0.0], [0.0, 3.039, 0.0], [3.330335, 0.0, 4.558076]], "positions": [[3.272139, 0.0, 0.989102], [10.640511, 1.5195, 0.989102], [13.037854, 0.0, 1.002777], [5.669483, 1.5195, 1.002777], [8.191964, 0.0, 1.20789], [15.560335, 1.5195, 1.20789], [9.875115, 0.0, 3.350186], [2.506743, 1.5195, 3.350186], [5.029224, 0.0, 3.555299], [12.397596, 1.5195, 3.555299], [14.794939, 0.0, 3.568973], [7.426567, 1.5195, 3.568973], [5.030475, 0.0, 0.027348], [12.398847, 1.5195, 0.027348], [13.036604, 0.0, 4.530727], [5.668232, 1.5195, 4.530727], [14.692616, 0.0, 1.754859], [7.324244, 1.5195, 1.754859], [3.374463, 0.0, 2.803217], [10.742835, 1.5195, 2.803217]]}, "structure_after_relaxing_A": {"symbols": ["O", "O", "O", "O", "O", "O", "O", "O", "O", "O", "O", "O", "Al", "Al", "Al", "Al", "Ga", "Ga", "Ga", "Ga"], "cell": [[14.736743, 0.0, 0.0], [0.0, 3.039, 0.0], [3.449676, 0.0, 4.547527]], "positions": [[3.325463, -0.0, 0.968839], [10.693835, 1.5195, 0.968839], [13.058429, -0.0, 0.946653], [5.690057, 1.5195, 0.946653], [8.270512, -0.0, 1.162664], [15.638884, 1.5195, 1.162664], [9.915907, -0.0, 3.384862], [2.547535, 1.5195, 3.384862], [5.12799, -0.0, 3.600874], [12.496362, 1.5195, 3.600874], [14.860956, -0.0, 3.578687], [7.492584, 1.5195, 3.578687], [5.008453, -0.0, 0.016292], [12.376825, 1.5195, 0.016292], [13.177966, -0.0, 4.531235], [5.809594, 1.5195, 4.531235], [14.737211, -0.0, 1.708095], [7.368839, 1.5195, 1.708095], [3.449208, -0.0, 2.839431], [10.81758, 1.5195, 2.839431]]}}, {"material": "β-In₀.₂₅Ga₁.₇₅O₃", "is_an_ordered_model_of_an_alloy": true, "strains_along_the_cell_vectors_in_the_plane_percent": [-1.73, -1.52], "principal_strains_in_the_plane_percent": [-1.73, -1.52], "strain_along_the_growth_percent": 1.47, "mean_bonds_A": {"In–O": 2.131, "Ga–O": 1.998, "Ga–O in tetrahedra": 1.841}, "electronic_permittivity_r2scan": 3.8, "share_of_exact_exchange": 0.263, "orbitals_of_the_edges_r2scan": {"valence": {"O 2p": 0.982, "Ga 4p": 0.005, "Ga 3d": 0.007}, "conduction": {"O 2s": 0.312, "O 2p": 0.015, "In 5s": 0.106, "Ga 4s": 0.551, "Ga 4p": 0.015}}, "gap_eV": {"r²SCAN": 2.869, "HSE06": 4.012, "dielectric-dependent hybrid": 4.871, "that hybrid with spin–orbit coupling": 4.871}, "structure_before_relaxing_A": {"symbols": ["O", "O", "O", "O", "O", "O", "O", "O", "O", "O", "O", "O", "In", "Ga", "Ga", "Ga", "Ga", "Ga", "Ga", "Ga"], "cell": [[14.736743, 0.0, 0.0], [0.0, 3.039, 0.0], [3.49554, 0.0, 4.776452]], "positions": [[3.307989, 0.0, 1.03649], [10.67636, 1.5195, 1.03649], [13.0742, 0.0, 1.050819], [5.705828, 1.5195, 1.050819], [8.235743, 0.0, 1.26576], [15.604115, 1.5195, 1.26576], [9.99654, 0.0, 3.510692], [2.628169, 1.5195, 3.510692], [5.158084, 0.0, 3.725632], [12.526455, 1.5195, 3.725632], [14.924294, 0.0, 3.739962], [7.555923, 1.5195, 3.739962], [5.031466, 0.0, 0.028659], [12.399838, 1.5195, 0.028659], [13.200817, 0.0, 4.747793], [5.832445, 1.5195, 4.747793], [14.756219, 0.0, 1.838934], [7.387848, 1.5195, 1.838934], [3.476064, 0.0, 2.937518], [10.844436, 1.5195, 2.937518]]}, "structure_after_relaxing_A": {"symbols": ["O", "O", "O", "O", "O", "O", "O", "O", "O", "O", "O", "O", "In", "Ga", "Ga", "Ga", "Ga", "Ga", "Ga", "Ga"], "cell": [[14.736743, 0.0, 0.0], [0.0, 3.039, 0.0], [3.434852, 0.0, 4.799467]], "positions": [[3.158872, 0.0, 1.077768], [10.693523, 1.5195, 0.992275], [13.031119, 0.0, 1.060572], [5.746108, 1.5195, 1.242337], [8.277822, -0.0, 1.256624], [15.507452, 1.5195, 1.295759], [10.113248, -0.0, 3.423525], [2.555837, 1.5195, 3.535228], [5.003913, 0.0, 3.806864], [12.551411, 1.5195, 3.733213], [14.893311, -0.0, 3.752613], [7.410018, 1.5195, 3.72015], [5.070134, -0.0, 0.001222], [12.417858, 1.5195, -0.011127], [13.17319, 0.0, 4.773015], [5.647355, 1.5195, 4.807818], [14.676385, 0.0, 1.891449], [7.440433, 1.5195, 1.869412], [3.389092, -0.0, 2.931362], [10.958874, 1.5195, 2.834595]]}}], "superlattice": {"thicknesses_A": {"β-AlGaO₃": 13.6, "β-In₀.₂₅Ga₁.₇₅O₃": 14.4}, "atoms_held": [1, 4, 7, 10, 13, 16, 19, 22, 25, 28, 31, 34, 37, 40, 43, 46, 49, 52, 55, 58, 61, 64, 67, 70, 73, 76, 79, 82, 85, 88, 91, 94, 97, 100, 103, 106, 109, 112, 115, 118], "structure_before_relaxing_A": {"symbols": ["O", "O", "O", "O", "O", "O", "O", "O", "O", "O", "O", "O", "O", "O", "O", "O", "O", "O", "O", "O", "O", "O", "O", "O", "O", "O", "O", "O", "O", "O", "O", "O", "O", "O", "O", "O", "Al", "Al", "Al", "Al", "Al", "Al", "Al", "Al", "Al", "Al", "Al", "Al", "Ga", "Ga", "Ga", "Ga", "Ga", "Ga", "Ga", "Ga", "Ga", "Ga", "Ga", "Ga", "O", "O", "O", "O", "O", "O", "O", "O", "O", "O", "O", "O", "O", "O", "O", "O", "O", "O", "O", "O", "O", "O", "O", "O", "O", "O", "O", "O", "O", "O", "O", "O", "O", "O", "O", "O", "In", "In", "In", "Ga", "Ga", "Ga", "Ga", "Ga", "Ga", "Ga", "Ga", "Ga", "Ga", "Ga", "Ga", "Ga", "Ga", "Ga", "Ga", "Ga", "Ga", "Ga", "Ga", "Ga"], "cell": [[14.736743, 0.0, 0.0], [0.0, 3.039, 0.0], [5.916841, 0.0, 28.040982]], "positions": [[3.325463, 0.0, 0.968839], [6.775139, 0.0, 5.516366], [10.224815, 0.0, 10.063893], [10.693835, 1.5195, 0.968839], [14.143511, 1.5195, 5.516366], [2.856444, 1.5195, 10.063893], [13.058429, 0.0, 0.946653], [1.771362, 0.0, 5.49418], [5.221038, 0.0, 10.041707], [5.690057, 1.5195, 0.946653], [9.139733, 1.5195, 5.49418], [12.589409, 1.5195, 10.041707], [8.270512, 0.0, 1.162664], [11.720188, 0.0, 5.710191], [15.169864, 0.0, 10.257718], [0.902141, 1.5195, 1.162664], [4.351817, 1.5195, 5.710191], [7.801493, 1.5195, 10.257718], [9.915907, 0.0, 3.384862], [13.365583, 0.0, 7.932389], [16.815259, 0.0, 12.479916], [2.547535, 1.5195, 3.384862], [5.997211, 1.5195, 7.932389], [9.446887, 1.5195, 12.479916], [5.12799, 0.0, 3.600874], [8.577666, 0.0, 8.148401], [12.027342, 0.0, 12.695928], [12.496362, 1.5195, 3.600874], [15.946038, 1.5195, 8.148401], [4.658971, 1.5195, 12.695928], [14.860956, 0.0, 3.578687], [3.573889, 0.0, 8.126214], [7.023565, 0.0, 12.673741], [7.492584, 1.5195, 3.578687], [10.94226, 1.5195, 8.126214], [14.391936, 1.5195, 12.673741], [5.008453, 0.0, 0.016292], [8.458129, 0.0, 4.563819], [11.907805, 0.0, 9.111346], [12.376825, 1.5195, 0.016292], [1.089758, 1.5195, 4.563819], [4.539434, 1.5195, 9.111346], [13.177966, 0.0, 4.531235], [16.627642, 0.0, 9.078762], [5.340575, 0.0, 13.626289], [5.809594, 1.5195, 4.531235], [9.25927, 1.5195, 9.078762], [12.708946, 1.5195, 13.626289], [14.737211, 0.0, 1.708095], [3.450144, 0.0, 6.255622], [6.89982, 0.0, 10.803149], [7.368839, 1.5195, 1.708095], [10.818515, 1.5195, 6.255622], [14.268191, 1.5195, 10.803149], [3.449208, 0.0, 2.839431], [6.898884, 0.0, 7.386958], [10.34856, 0.0, 11.934485], [10.81758, 1.5195, 2.839431], [14.267256, 1.5195, 7.386958], [2.980189, 1.5195, 11.934485], [13.5079, 0.0, 14.720349], [16.942752, 0.0, 19.519816], [5.640861, 0.0, 24.319283], [6.305808, 1.5195, 14.634856], [9.74066, 1.5195, 19.434323], [13.175512, 1.5195, 24.23379], [8.643404, 0.0, 14.703153], [12.078256, 0.0, 19.50262], [15.513108, 0.0, 24.302087], [16.095136, 1.5195, 14.884918], [4.793245, 1.5195, 19.684385], [8.228097, 1.5195, 24.483852], [3.890107, 0.0, 14.899205], [7.324959, 0.0, 19.698672], [10.759811, 0.0, 24.498139], [11.119737, 1.5195, 14.93834], [14.554589, 1.5195, 19.737807], [17.989441, 1.5195, 24.537274], [5.725533, 0.0, 17.066106], [9.160385, 0.0, 21.865573], [12.595237, 0.0, 26.66504], [12.904865, 1.5195, 17.177809], [16.339717, 1.5195, 21.977276], [19.774569, 1.5195, 26.776743], [15.352941, 0.0, 17.449445], [18.787793, 0.0, 22.248912], [7.485902, 0.0, 27.048379], [8.163696, 1.5195, 17.375794], [11.598548, 1.5195, 22.175261], [15.0334, 1.5195, 26.974728], [10.505596, 0.0, 17.395194], [13.940448, 0.0, 22.194661], [17.3753, 0.0, 26.994128], [17.759046, 1.5195, 17.362731], [6.457155, 1.5195, 22.162198], [9.892007, 1.5195, 26.961665], [15.419162, 0.0, 13.643803], [4.117271, 0.0, 18.44327], [7.552123, 0.0, 23.242737], [8.030143, 1.5195, 13.631454], [11.464995, 1.5195, 18.430921], [14.899847, 1.5195, 23.230388], [8.785475, 0.0, 18.415596], [12.220327, 0.0, 23.215063], [15.655179, 0.0, 28.01453], [15.996383, 1.5195, 18.450399], [19.431235, 1.5195, 23.249866], [2.212503, 1.5195, 0.008351], [10.28867, 0.0, 15.53403], [13.723522, 0.0, 20.333497], [17.158374, 0.0, 25.132964], [17.789461, 1.5195, 15.511993], [6.48757, 1.5195, 20.31146], [9.922422, 1.5195, 25.110927], [13.73812, 0.0, 16.573943], [17.172972, 0.0, 21.37341], [5.871081, 0.0, 26.172877], [6.571159, 1.5195, 16.477176], [10.006011, 1.5195, 21.276643], [13.440863, 1.5195, 26.07611]]}, "structure_after_relaxing_A": {"symbols": ["O", "O", "O", "O", "O", "O", "O", "O", "O", "O", "O", "O", "O", "O", "O", "O", "O", "O", "O", "O", "O", "O", "O", "O", "O", "O", "O", "O", "O", "O", "O", "O", "O", "O", "O", "O", "Al", "Al", "Al", "Al", "Al", "Al", "Al", "Al", "Al", "Al", "Al", "Al", "Ga", "Ga", "Ga", "Ga", "Ga", "Ga", "Ga", "Ga", "Ga", "Ga", "Ga", "Ga", "O", "O", "O", "O", "O", "O", "O", "O", "O", "O", "O", "O", "O", "O", "O", "O", "O", "O", "O", "O", "O", "O", "O", "O", "O", "O", "O", "O", "O", "O", "O", "O", "O", "O", "O", "O", "In", "In", "In", "Ga", "Ga", "Ga", "Ga", "Ga", "Ga", "Ga", "Ga", "Ga", "Ga", "Ga", "Ga", "Ga", "Ga", "Ga", "Ga", "Ga", "Ga", "Ga", "Ga", "Ga"], "cell": [[14.736743, 0.0, 0.0], [0.0, 3.039, 0.0], [5.916841, 0.0, 28.040982]], "positions": [[3.364882, 0.0, 0.925421], [6.775139, 0.0, 5.516366], [10.220384, 0.0, 10.05367], [10.718908, 1.5195, 0.938841], [14.143511, 1.5195, 5.516366], [2.870794, 1.5195, 10.023054], [13.046651, 0.0, 0.894796], [1.771362, 0.0, 5.49418], [5.209114, 0.0, 10.055416], [5.704599, 1.5195, 0.885395], [9.139733, 1.5195, 5.49418], [12.565689, 1.5195, 10.034006], [8.226254, 0.0, 1.160408], [11.720188, 0.0, 5.710191], [15.172422, 0.0, 10.286981], [0.854217, 1.5195, 1.172939], [4.351817, 1.5195, 5.710191], [7.794566, 1.5195, 10.259317], [9.91327, 0.0, 3.370529], [13.365583, 0.0, 7.932389], [17.034759, 0.0, 12.40222], [2.548881, 1.5195, 3.369822], [5.997211, 1.5195, 7.932389], [9.476161, 1.5195, 12.458264], [5.121687, 0.0, 3.588088], [8.577666, 0.0, 8.148401], [11.952051, 0.0, 12.785877], [12.489384, 1.5195, 3.593611], [15.946038, 1.5195, 8.148401], [4.754256, 1.5195, 12.742753], [14.851683, 0.0, 3.579107], [3.573889, 0.0, 8.126214], [7.030119, 0.0, 12.686061], [7.485999, 1.5195, 3.578482], [10.94226, 1.5195, 8.126214], [14.218872, 1.5195, 12.650337], [5.040641, 0.0, -0.053785], [8.458129, 0.0, 4.563819], [11.895417, 0.0, 9.093946], [12.383261, 1.5195, -0.050026], [1.089758, 1.5195, 4.563819], [4.538414, 1.5195, 9.085292], [13.174694, 0.0, 4.521705], [16.627642, 0.0, 9.078762], [5.384593, 0.0, 13.693168], [5.802317, 1.5195, 4.520007], [9.25927, 1.5195, 9.078762], [12.581014, 1.5195, 13.730784], [14.698868, 0.0, 1.700953], [3.450144, 0.0, 6.255622], [6.895777, 0.0, 10.820464], [7.343026, 1.5195, 1.705714], [10.818515, 1.5195, 6.255622], [14.236515, 1.5195, 10.786686], [3.444594, 0.0, 2.798882], [6.898884, 0.0, 7.386958], [10.352012, 0.0, 11.918262], [10.814735, 1.5195, 2.809661], [14.267256, 1.5195, 7.386958], [3.161088, 1.5195, 11.861594], [13.476016, 0.0, 14.756319], [16.942752, 0.0, 19.519816], [5.643376, 0.0, 24.329742], [6.295613, 1.5195, 14.672871], [9.74066, 1.5195, 19.434323], [13.159024, 1.5195, 24.281021], [8.666475, 0.0, 14.746742], [12.078256, 0.0, 19.50262], [15.527998, 0.0, 24.282817], [16.118769, 1.5195, 14.899662], [4.793245, 1.5195, 19.684385], [8.258371, 1.5195, 24.491006], [3.958462, 0.0, 14.911773], [7.324959, 0.0, 19.698672], [10.757747, 0.0, 24.47785], [11.167598, 1.5195, 14.932664], [14.554589, 1.5195, 19.737807], [17.996692, 1.5195, 24.537323], [5.739532, 0.0, 17.094225], [9.160385, 0.0, 21.865573], [12.391437, 0.0, 26.753993], [12.907062, 1.5195, 17.19165], [16.339717, 1.5195, 21.977276], [19.728363, 1.5195, 26.792431], [15.361604, 0.0, 17.456216], [18.787793, 0.0, 22.248912], [7.52994, 0.0, 26.976006], [8.178943, 1.5195, 17.384208], [11.598548, 1.5195, 22.175261], [14.938535, 1.5195, 26.943089], [10.517841, 0.0, 17.395945], [13.940448, 0.0, 22.194661], [17.366116, 0.0, 26.985384], [17.769103, 1.5195, 17.355459], [6.457155, 1.5195, 22.162198], [10.043142, 1.5195, 26.988235], [15.381745, 0.0, 13.692104], [4.117271, 0.0, 18.44327], [7.560334, 0.0, 23.260416], [8.025878, 1.5195, 13.699662], [11.464995, 1.5195, 18.430921], [14.897719, 1.5195, 23.25277], [8.789986, 0.0, 18.42661], [12.220327, 0.0, 23.215063], [15.621844, 0.0, 27.956226], [16.004832, 1.5195, 18.459521], [19.431235, 1.5195, 23.249866], [2.327299, 1.5195, -0.099294], [10.330297, 0.0, 15.541157], [13.723522, 0.0, 20.333497], [17.161766, 0.0, 25.118667], [17.82757, 1.5195, 15.503411], [6.48757, 1.5195, 20.31146], [9.954375, 1.5195, 25.128491], [13.742423, 0.0, 16.605754], [17.172972, 0.0, 21.37341], [5.848864, 0.0, 26.191357], [6.578396, 1.5195, 16.512589], [10.006011, 1.5195, 21.276643], [13.269607, 1.5195, 26.156649]]}}, "run_times": ["r²SCAN relaxation of a strained layer in the DFT code, 2 runs (20 atoms): 27 to 43 s each on 16 vCPUs (AMD EPYC).", "r²SCAN bands and permittivity of a strained layer in the DFT code, 2 runs (20 atoms): 119 to 186 s each on 16 vCPUs (AMD EPYC).", "r²SCAN, HSE06, dielectric-dependent hybrid and spin–orbit levels of a strained layer in the DFT code, 2 runs (20 atoms): 31 to 80 s each on 16 vCPUs (AMD EPYC).", "r²SCAN relaxation of the superlattice (120 atoms): 280 s on 16 vCPUs (AMD EPYC)."]}